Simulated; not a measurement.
{"formula": "YCoF6", "space_group": "C2", "property": "altermagnetism and spin splitting", "method": {"name": "r²SCAN+U (U = 2.3 eV on Co)", "program": "dft", "known_error": "Its classing of a given order agreed with a second analysis for all 137 antiferromagnets in our tests, so it is as sure as the calculated order and structure."}, "notes": ["In the calculated order, spins are opposed in all of the Co–Co pairs at 4.91 Å and in none at 5.06 Å. The real crystal's pattern can be another.", "The remaining notes are on the crystal's structure and ground state.", "In our tests on five chlorides and bromides, the gap in r²SCAN with a U was up to 1.5 eV too narrow. We have tested no fluoride, whose gap may be several eV too narrow.", "r²SCAN+U can choose the wrong magnetic order, or give one to a crystal that really has none.", "With a U, an order of the d orbitals can distort a crystal far more than it really does."], "caution": "The crystal's structure or ground state is in some doubt; see the notes after the results.", "structure": {"cell": {"a": 5.166, "b": 8.736, "c": 4.914, "beta": 90.02}, "sites": [["Y", "2a", 0, 0, 0], ["Co", "2b", 0, 0.3366, 0.5], ["F", "4c", 0.1414, 0.182, 0.7312], ["F", "4c", 0.1612, 0.4813, 0.7326], ["F", "4c", 0.199, 0.84, 0.7352]], "relaxed_in": "r²SCAN+U (U = 2.3 eV on Co)", "starting_structure": "a calculated one from the Alexandria database"}, "values": {"is_altermagnet": false, "largest_spin_moment_within_a_sphere_μB": 3.17}, "ground_state": {"method": "r²SCAN+U", "program": "dft", "energy_above_hull_meV_per_atom": 68, "magnetic_order": "antiferromagnetic"}, "notes_on_the_results": {"notes": ["It isn't an altermagnet, since a translation takes one spin's atoms to the other's, which makes the two spins' bands the same at every k-point. None of the orders that were searched is one.", "The remaining notes are on the crystal's structure and ground state.", "The crystal's relaxation began in space group P312 with 8 atoms in the primitive cell, and didn't keep that symmetry."]}}